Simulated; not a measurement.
{"series": "Co adatoms at steps of Pt", "what_changes": "the step", "about": "These values are gathered from the members' own records, and the series may have further members that aren't given here. A pair of members is compared in the methods that have both. The methods disagree on it if two put it in opposite orders, each by more than any stated margin, and it's otherwise too close to tell if one is within that margin. Signs are counted likewise. A percentage is null where the mean size is within the margin. Agreement between methods doesn't show that they're right.", "quantities": [{"quantity": "barrier for hopping along the step's foot, in eV", "methods_and_checks": ["Plane-wave PAW in the DFT code. Sites and paths were searched on a learned potential that was corrected to each member's first method, and were converged in every semilocal one, while any hybrid's values are single points. The steps lie only four to six rows apart, and wider terraces weren't tried. That, the slab's thinness and its k-mesh can each move a small value by a large part of itself. A barrier for hopping is the highest saddle on the lowest route that was found from the adatom's lowest site to a copy of it, less that site's energy. Against 5 measured barriers along steps, r²SCAN+rVV10's median error is 35% (0.27 eV), and against 10 measured Ehrlich–Schwoebel barriers it is 0.15 eV (120% of their mean size), with 0.68 eV the worst. PBEsol's are 39% and 136%, and RPBE's 30% and 98%. Always guessing the median measured value would err by 18% and 0.05 eV (44%), so both miss our marks. It was noticed afterwards that one measured descent probably counts from a trap at the step's brink. Counted so, r²SCAN+rVV10's median error falls to 0.10 eV (85%), which still misses. Real steps have kinks, at which descent can be easier."], "members": [{"member": "a B step (with a triangular microfacet) of Pt(111)", "note": "Its own record lists a doubt.", "PBEsol": 0.278, "r²SCAN+rVV10": 0.358, "RPBE": 0.203}, {"member": "a close-packed step of Pt(100)", "note": "Its own record lists a doubt.", "r²SCAN+rVV10": 0.692, "PBEsol": 0.841, "RPBE": 0.695}, {"member": "an A step (with a square microfacet) of Pt(111)", "note": "Its own record lists a doubt.", "PBEsol": 0.849, "r²SCAN+rVV10": 0.681, "RPBE": 0.687}], "agreement": {"margin": 0.02, "all methods": {"on_each_member's_sign": {"agree": 3, "disagree": 0}, "on_each_pair's_order": {"agree": 2, "disagree": 0, "too_close_to_tell": 1}}, "r²SCAN+rVV10 against PBEsol": {"on_each_member's_sign": {"agree": 3, "disagree": 0}, "on_each_pair's_order": {"agree": 2, "disagree": 0, "too_close_to_tell": 1}, "mean_difference": -0.079, "mean_absolute_difference_as_percent_of_the_mean_size": 20.2, "mean_absolute_difference_in_changes_between_members_as_percent_of_their_mean_size": 43.4}, "RPBE against PBEsol": {"on_each_member's_sign": {"agree": 3, "disagree": 0}, "on_each_pair's_order": {"agree": 2, "disagree": 0, "too_close_to_tell": 1}, "mean_difference": -0.128, "mean_absolute_difference_as_percent_of_the_mean_size": 19.5, "mean_absolute_difference_in_changes_between_members_as_percent_of_their_mean_size": 15.2}}}, {"quantity": "Ehrlich–Schwoebel barrier, by a hop, in eV", "methods_and_checks": ["Plane-wave PAW in the DFT code. Sites and paths were searched on a learned potential that was corrected to each member's first method, and were converged in every semilocal one, while any hybrid's values are single points. The steps lie only four to six rows apart, and wider terraces weren't tried. That, the slab's thinness and its k-mesh can each move a small value by a large part of itself. An Ehrlich–Schwoebel barrier is the descent's saddle less that of the terrace's hop. Against 5 measured barriers along steps, r²SCAN+rVV10's median error is 35% (0.27 eV), and against 10 measured Ehrlich–Schwoebel barriers it is 0.15 eV (120% of their mean size), with 0.68 eV the worst. PBEsol's are 39% and 136%, and RPBE's 30% and 98%. Always guessing the median measured value would err by 18% and 0.05 eV (44%), so both miss our marks. It was noticed afterwards that one measured descent probably counts from a trap at the step's brink. Counted so, r²SCAN+rVV10's median error falls to 0.10 eV (85%), which still misses. Real steps have kinks, at which descent can be easier."], "members": [{"member": "a B step (with a triangular microfacet) of Pt(111)", "note": "Its own record lists a doubt.", "PBEsol": 0.227, "r²SCAN+rVV10": 0.372, "RPBE": 0.223}, {"member": "a close-packed step of Pt(100)", "note": "Its own record lists a doubt.", "r²SCAN+rVV10": 0.223, "PBEsol": 0.122, "RPBE": 0.098}, {"member": "an A step (with a square microfacet) of Pt(111)", "note": "Its own record lists a doubt.", "PBEsol": 0.09, "r²SCAN+rVV10": 0.188, "RPBE": 0.07}], "agreement": {"margin": 0.02, "all methods": {"on_each_member's_sign": {"agree": 3, "disagree": 0}, "on_each_pair's_order": {"agree": 3, "disagree": 0}}, "r²SCAN+rVV10 against PBEsol": {"on_each_member's_sign": {"agree": 3, "disagree": 0}, "on_each_pair's_order": {"agree": 3, "disagree": 0}, "mean_difference": 0.115, "mean_absolute_difference_as_percent_of_the_mean_size": 78.4, "mean_absolute_difference_in_changes_between_members_as_percent_of_their_mean_size": 34.3}, "RPBE against PBEsol": {"on_each_member's_sign": {"agree": 3, "disagree": 0}, "on_each_pair's_order": {"agree": 3, "disagree": 0}, "mean_difference": -0.016, "mean_absolute_difference_as_percent_of_the_mean_size": 10.9, "mean_absolute_difference_in_changes_between_members_as_percent_of_their_mean_size": 14.6}}}, {"quantity": "Ehrlich–Schwoebel barrier, by exchange, in eV", "methods_and_checks": ["Plane-wave PAW in the DFT code. Sites and paths were searched on a learned potential that was corrected to each member's first method, and were converged in every semilocal one, while any hybrid's values are single points. The steps lie only four to six rows apart, and wider terraces weren't tried. That, the slab's thinness and its k-mesh can each move a small value by a large part of itself. An Ehrlich–Schwoebel barrier is the descent's saddle less that of the terrace's hop. Against 5 measured barriers along steps, r²SCAN+rVV10's median error is 35% (0.27 eV), and against 10 measured Ehrlich–Schwoebel barriers it is 0.15 eV (120% of their mean size), with 0.68 eV the worst. PBEsol's are 39% and 136%, and RPBE's 30% and 98%. Always guessing the median measured value would err by 18% and 0.05 eV (44%), so both miss our marks. It was noticed afterwards that one measured descent probably counts from a trap at the step's brink. Counted so, r²SCAN+rVV10's median error falls to 0.10 eV (85%), which still misses. Real steps have kinks, at which descent can be easier."], "members": [{"member": "a B step (with a triangular microfacet) of Pt(111)", "note": "Its own record lists a doubt.", "PBEsol": 0.235, "r²SCAN+rVV10": 0.307, "RPBE": 0.281}, {"member": "a close-packed step of Pt(100)", "note": "Its own record lists a doubt.", "r²SCAN+rVV10": -0.031, "PBEsol": -0.22, "RPBE": -0.222}, {"member": "an A step (with a square microfacet) of Pt(111)", "note": "Its own record lists a doubt.", "PBEsol": -0.023, "r²SCAN+rVV10": 0.147, "RPBE": -0.018}], "agreement": {"margin": 0.02, "all methods": {"on_each_member's_sign": {"agree": 2, "disagree": 1}, "on_each_pair's_order": {"agree": 3, "disagree": 0}}, "r²SCAN+rVV10 against PBEsol": {"on_each_member's_sign": {"agree": 2, "disagree": 1}, "on_each_pair's_order": {"agree": 3, "disagree": 0}, "mean_difference": 0.144, "mean_absolute_difference_as_percent_of_the_mean_size": 90.2, "mean_absolute_difference_in_changes_between_members_as_percent_of_their_mean_size": 25.7}, "RPBE against PBEsol": {"on_each_member's_sign": {"agree": 2, "disagree": 0, "too_close_to_tell": 1}, "on_each_pair's_order": {"agree": 3, "disagree": 0}, "mean_difference": 0.0163, "mean_absolute_difference_as_percent_of_the_mean_size": 11.1, "mean_absolute_difference_in_changes_between_members_as_percent_of_their_mean_size": 10.5}}}, {"quantity": "energy at the step's foot, from the terrace, in eV", "methods_and_checks": ["Plane-wave PAW in the DFT code. Sites and paths were searched on a learned potential that was corrected to each member's first method, and were converged in every semilocal one, while any hybrid's values are single points. The steps lie only four to six rows apart, and wider terraces weren't tried. That, the slab's thinness and its k-mesh can each move a small value by a large part of itself. It is negative where the step's foot binds the adatom more strongly than the terrace does. It wasn't checked against measurements."], "members": [{"member": "a B step (with a triangular microfacet) of Pt(111)", "note": "Its own record lists a doubt.", "PBEsol": -0.747, "r²SCAN+rVV10": -0.746, "RPBE": -0.539}, {"member": "a close-packed step of Pt(100)", "note": "Its own record lists a doubt.", "r²SCAN+rVV10": -0.166, "PBEsol": -0.189, "RPBE": -0.131}, {"member": "an A step (with a square microfacet) of Pt(111)", "note": "Its own record lists a doubt.", "PBEsol": -1.086, "r²SCAN+rVV10": -1.041, "RPBE": -0.87}], "agreement": {"margin": 0.02, "all methods": {"on_each_member's_sign": {"agree": 3, "disagree": 0}, "on_each_pair's_order": {"agree": 3, "disagree": 0}}, "r²SCAN+rVV10 against PBEsol": {"on_each_member's_sign": {"agree": 3, "disagree": 0}, "on_each_pair's_order": {"agree": 3, "disagree": 0}, "mean_difference": 0.023, "mean_absolute_difference_as_percent_of_the_mean_size": 3.4, "mean_absolute_difference_in_changes_between_members_as_percent_of_their_mean_size": 4.9}, "RPBE against PBEsol": {"on_each_member's_sign": {"agree": 3, "disagree": 0}, "on_each_pair's_order": {"agree": 3, "disagree": 0}, "mean_difference": 0.161, "mean_absolute_difference_as_percent_of_the_mean_size": 23.8, "mean_absolute_difference_in_changes_between_members_as_percent_of_their_mean_size": 17.6}}}, {"quantity": "adsorption energy at the step's foot, in eV", "methods_and_checks": ["Plane-wave PAW in the DFT code. Sites and paths were searched on a learned potential that was corrected to each member's first method, and were converged in every semilocal one, while any hybrid's values are single points. The steps lie only four to six rows apart, and wider terraces weren't tried. That, the slab's thinness and its k-mesh can each move a small value by a large part of itself. An adsorption energy is from the clean slab and the free atom, and is negative where the atom binds. Against 26 measured adsorption energies of metal atoms, nearly all on metals, r²SCAN+rVV10's median error is 26% (0.53 eV; always guessing the measured median gives 15%), and it binds too strongly in 21. That misses our mark of 10%."], "members": [{"member": "a B step (with a triangular microfacet) of Pt(111)", "note": "Its own record lists a doubt.", "PBEsol": -5.121, "r²SCAN+rVV10": -4.809, "RPBE": -3.828}, {"member": "a close-packed step of Pt(100)", "note": "Its own record lists a doubt.", "r²SCAN+rVV10": -5.138, "PBEsol": -5.501, "RPBE": -4.213}, {"member": "an A step (with a square microfacet) of Pt(111)", "note": "Its own record lists a doubt.", "PBEsol": -5.456, "r²SCAN+rVV10": -5.076, "RPBE": -4.16}], "agreement": {"margin": 0.02, "all methods": {"on_each_member's_sign": {"agree": 3, "disagree": 0}, "on_each_pair's_order": {"agree": 3, "disagree": 0}}, "r²SCAN+rVV10 against PBEsol": {"on_each_member's_sign": {"agree": 3, "disagree": 0}, "on_each_pair's_order": {"agree": 3, "disagree": 0}, "mean_difference": 0.352, "mean_absolute_difference_as_percent_of_the_mean_size": 6.6, "mean_absolute_difference_in_changes_between_members_as_percent_of_their_mean_size": 17.9}, "RPBE against PBEsol": {"on_each_member's_sign": {"agree": 3, "disagree": 0}, "on_each_pair's_order": {"agree": 3, "disagree": 0}, "mean_difference": 1.29, "mean_absolute_difference_as_percent_of_the_mean_size": 24.1, "mean_absolute_difference_in_changes_between_members_as_percent_of_their_mean_size": 2.1}}}]}